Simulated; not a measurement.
{"formula": "Cs2BaPu2O7", "space_group": "I4/mmm", "property": "relaxed structure and formation energy", "method": {"name": "r²SCAN", "program": "dft", "known_error": "On compounds of Pa to Cm in our tests, with or without rVV10, it missed over 50 measured formation enthalpies by 0.07 to 0.08 eV per atom and 147 volumes by 2.2% on average."}, "notes": ["A learned potential took the relaxation's first steps, and DFT finished it. No distortion of lower symmetry was looked for, except any that an order of spins or orbitals brings, so the crystal may be unstable against one.", "The values with spin–orbit coupling rest on a further run, with no atom moved and the spins started along c. All the others leave it out. With Pa to Cm we haven't tested the coupling's effect on the formation energy against measurement, and it can differ much between functionals and between programs.", "The hull is built from a list of measured and predicted phases of these elements, in the same method. Most of those were relaxed by a learned potential and then loosely by DFT, which in a few left the potential's cell as it was.", "In our tests the cohesive energies of Th to Cm missed by up to 1 eV per atom.", "The density takes Pu's mass number as 244.", "A label such as O1 counts that element's sites, in the structure's order.", "The formation energy is relative to bcc Cs, bcc Ba, distorted δ-Pu (not its usual form, antiferromagnetic in r²SCAN, unlike the real metal) and O₂ molecules.", "Our list of phases has no other structure of this formula, so none was compared.", "A partly filled 5f shell has several states in r²SCAN, and a calculation can end in one that is up to 0.1 eV per atom above the lowest, with another gap and another ranking of the magnetic orders.", "The moments on plutonium are the spins alone, without the orbital moment, which opposes the spin and is usually as large or larger. The real moments on plutonium, and their order, may be quite different, or they may vanish.", "Plutonium has no stable isotope, so this crystal is radioactive.", "Its gap is called direct or indirect in the zone of the magnetic cell, which is twice as large as the crystal's primitive cell and folds its bands. r²SCAN puts the filled 5f levels of plutonium too high and the empty ones too low, so the real gap may be much wider than r²SCAN's, as it was by 1.5 to 2 eV in our tests of three dioxides.", "With spin–orbit coupling a gap in r²SCAN is usually too narrow, so it needn't be nearer the real one than the gap without.", "r²SCAN can choose the wrong magnetic order, or give one to a crystal that really has none."], "caution": "Some of these results are doubtful; see the notes after them.", "structure": {"cell": {"a": 4.376, "c": 23.545}, "sites": [["Cs", "4e", 0, 0, 0.1914], ["Ba", "2a", 0, 0, 0], ["Pu", "4e", 0, 0, 0.4088], ["O", "2b", 0, 0, 0.5], ["O", "4e", 0, 0, 0.3254], ["O", "8g", 0, 0.5, 0.0833]], "relaxed_in": "r²SCAN", "before_relaxation": {"source": "a calculated one from the Alexandria database", "space_group": "I4/mmm", "cell": {"a": 4.391, "c": 23.936}, "sites": [["Cs", "4e", 0, 0, 0.1901], ["Ba", "2a", 0, 0, 0], ["Pu", "4e", 0, 0, 0.4099], ["O", "2b", 0, 0, 0.5], ["O", "4e", 0, 0, 0.3273], ["O", "8g", 0, 0.5, 0.0827]]}}, "values": {"formation_energy_eV_per_atom": -2.837, "energy_above_hull_meV_per_atom": 0, "cohesive_energy_eV_per_atom": 5.32, "band_gap_eV": 1.13, "gap_is_direct": false, "least_direct_gap_eV": 1.21, "density_g_per_cm3": 7.39, "volume_Å3_per_atom": 18.79, "magnetic_order": "antiferromagnetic", "kind_of_order_is_decided_in_this_method": true, "net_moment_μB_per_formula_unit": 0.0, "formation_energy_with_spin_orbit_eV_per_atom": -2.893, "band_gap_with_spin_orbit_eV": 1.0, "dimensions_of_bonding": 3, "is_polar": false, "nearest_neighbours_Å": {"Pu–O": 1.96, "Ba–O": 2.94, "Cs–O": 3.12}, "neighbours": {"Cs": "9 O (4 at 3.12, 1 at 3.16 and 4 at 3.36 Å)", "Ba": "12 O (8 at 2.94 and 4 at 3.09 Å) [BaO₁₂ cuboctahedron]", "Pu": "6 O (1 at 1.96, 1 at 2.15 and 4 at 2.20 Å) [PuO₆ octahedron, uneven bonds, angles 85 to 95°]", "O1": "2 Pu at 2.15 Å (180° apart) and 4 Ba at 3.09 Å", "O2": "1 Pu at 1.96 Å and 5 Cs (4 at 3.12 and 1 at 3.16 Å)", "O3": "2 Pu at 2.20 Å (170° apart), 2 Ba at 2.94 Å and 2 Cs at 3.36 Å"}, "shortest_distances_of_other_pairs_Å": {"Ba–Pu": 3.77, "Cs–Pu": 3.89}, "lowest_mixture_of_other_formulas": [{"formula": "Cs2PuO4", "space_group": "I4/mmm", "share_of_atoms": 0.583, "formation_energy_eV_per_atom": -2.454, "structure_is_from": "the Materials Project"}, {"formula": "BaPuO3", "space_group": "Pnma", "share_of_atoms": 0.417, "formation_energy_eV_per_atom": -3.34, "structure_is_from": "the Materials Project"}], "energy_above_that_mixture_meV_per_atom": -13}, "notes_on_the_results": {"notes": ["Through its 12 O, Ba shares faces with 4 Ba and 8 Pu, and corners with 4 Ba. Through its 6 O, Pu shares faces with 4 Ba, and corners with 5 Pu (Pu–O–Pu 170 to 180°). That count leaves out Cs.", "The relaxed crystal is itself among the listed phases, one from Alexandria.", "A distortion to a lower symmetry strains the crystal by up to 0.2% and shifts atoms by up to 0.03 Å, which is averaged out in the structure that is given."]}, "run_times": {"relaxation_and_ground_state": ["The learned potential PET-OMat, first guess at the structure, which DFT may not use (12 atoms): 9 s on 4 vCPUs (AMD EPYC).", "r²SCAN single point, 17 runs: from 14 s (12 atoms, 64 k-points, spin-polarised, light settings) to 82 s (24 atoms, 50 k-points, spin-polarised, light settings) on 4 vCPUs, summing to 11 min.", "r²SCAN single point, 31 runs (spin-polarised): from 12 s (12 atoms, 49 k-points) to 10 min (24 atoms, 108 k-points) on 16 vCPUs, summing to 51 min.", "r²SCAN relaxation, 10 runs (spin-polarised): from 41 s (24 atoms, 24 k-points, 6 steps) to 5.2 min (24 atoms, 48 k-points, 4 steps) on 16 vCPUs, summing to 23 min.", "r²SCAN single point with band energies, 3 runs (24 atoms, spin-polarised): from 2.0 min (16 k-points, bands at 12 k-points) to 12 min (108 k-points, bands at 45 k-points) on 16 vCPUs, summing to 25 min.", "r²SCAN+SOC single point with band energies, 2 runs (24 atoms, 16 k-points): 6.7 min (bands at 12 k-points) and 46 min (with a search for the band edges over many further k-points) on 16 vCPUs (AMD EPYC).", "Together these used 41 vCPU-hours."]}}